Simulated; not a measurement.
{"formula": "AuSbTe", "space_group": "C2/c", "property": "phonon spectrum", "method": {"name": "harmonic phonons by finite displacements in r²SCAN+rVV10", "program": "The DFT code for the forces and phonopy 4.13 for the interpolation, with our own scripts for the force constants and sums", "known_error": "In our tests of r²SCAN on insulators without moments, the highest optical frequency at Γ, without any longitudinal shift, was typically 1.3% from the measured one (91 crystals) and the entropy at 298 K 1.2% (62), with nine in ten within about 6 and 4%, but one soft polar mode was 30% too low."}, "notes": ["The force constants are from frozen waves at 6 distinct wavevectors, on a superlattice that is at least 9 Å across.", "The LO–TO splitting is from Born charges and ε∞ found by perturbation theory with r²SCAN.", "On a superlattice under 10 Å across the displacements may be off by 5% or more, since it has few of the long waves on which they rest.", "The sums over the modes are given whether or not the crystal survives to each temperature, and leave out anharmonicity and thermal expansion.", "An instability between the calculated wavevectors could be missed, as could a weak one to a uniform strain.", "The Debye temperature is that of a Debye spectrum with the same mean frequency, and can lie far from the usual one, which rests on the sound waves.", "The dispersion's lines are in the reciprocal axes of the conventional cell, and run from Γ up to the wave that doubles the primitive cell. A point with * is interpolated, which is least sure for the lowest branches, and can make a real mode imaginary. At ζ = 0 the longitudinal modes have their shift for that direction. On a superlattice under 10 Å across, a low mode with * can be off by half or more, as one was in our test of HfVGe.", "Wavevectors q are in the reciprocal axes of the conventional cell.", "The values leave out spin–orbit coupling.", "The remaining notes are on the crystal's structure and ground state.", "Without spin–orbit coupling, a narrow gap in r²SCAN+rVV10 of a compound of Sb, Te, Hg or Tl can be too wide as well as too narrow."], "structure": {"cell": {"a": 12.053, "b": 4.527, "c": 12.442, "beta": 106}, "sites": [["Au", "8f", 0.1282, 0.2249, 0.1273], ["Sb", "8f", 0.0296, 0.2185, 0.9045], ["Te", "8f", 0.1995, 0.1507, 0.3544]], "relaxed_in": "r²SCAN+rVV10", "starting_structure": "a calculated one from the Open Quantum Materials Database"}, "values": {"has_imaginary_modes": false, "highest_frequency_cm-1": 174, "optical_frequencies_at_gamma_cm-1": [39, 39, 40, 41, 54, 55, 56, 67, 69, 70, 72, 76, 79, 99, 100, 104, 108, 122, 124, 125, 125, 139, 140, 146, 148, 155, 157, 160, 162, 164, 165, 166, 167], "frequencies_at_zone_boundary_cm-1": {"q = (0, 0, 1/2)": [20, 20, 21, 21, 43, 43, 51, 51, 52, 52, 67, 67, 70, 70, 76, 76, 100, 100, 106, 106, 121, 121, 131, 131, 140, 140, 148, 148, 156, 156, 161, 161, 164, 164, 167, 167], "q = (1, 0, 0)": [35, 40, 43, 44, 46, 48, 54, 61, 66, 68, 69, 70, 70, 74, 75, 77, 101, 106, 108, 109, 122, 125, 127, 131, 141, 144, 147, 149, 159, 159, 160, 161, 163, 166, 167, 169], "q = (1/2, 1/2, 1/2)": [36, 42, 44, 45, 50, 56, 57, 58, 59, 63, 64, 65, 68, 72, 78, 88, 102, 104, 109, 110, 120, 125, 125, 130, 141, 142, 148, 152, 157, 159, 161, 164, 166, 167, 172, 173], "q = (1/2, 1/2, 0)": [37, 38, 46, 49, 51, 52, 56, 56, 58, 62, 66, 67, 68, 72, 79, 86, 103, 106, 108, 109, 121, 122, 129, 130, 141, 144, 147, 152, 156, 159, 160, 165, 165, 168, 169, 174], "q = (1, 0, 1/2)": [38, 38, 39, 39, 49, 49, 58, 58, 66, 66, 70, 70, 74, 74, 76, 76, 104, 104, 108, 108, 123, 123, 128, 128, 139, 139, 149, 149, 159, 159, 161, 161, 166, 166, 168, 168]}, "dispersion_cm-1": {"(ζ, 0, 0)": {"ζ = 0": [0, 0, 0, 39, 39, 40, 41, 53, 55, 56, 67, 69, 70, 72, 76, 79, 100, 103, 104, 108, 122, 124, 125, 128, 139, 140, 146, 148, 156, 157, 160, 162, 164, 165, 166, 167], "ζ = 1/2*": [24, 25, 35, 42, 43, 49, 51, 54, 58, 61, 67, 69, 71, 71, 75, 77, 103, 104, 105, 109, 122, 124, 126, 130, 140, 140, 148, 149, 157, 159, 161, 162, 163, 165, 167, 168], "ζ = 1": [35, 40, 43, 44, 46, 48, 54, 61, 66, 68, 69, 70, 70, 74, 75, 77, 101, 106, 108, 109, 122, 125, 127, 131, 141, 144, 147, 149, 159, 159, 160, 161, 163, 166, 167, 169]}, "(0, ζ, 0)": {"ζ = 0": [0, 0, 0, 39, 39, 40, 41, 53, 55, 56, 67, 70, 70, 72, 76, 79, 99, 104, 107, 108, 122, 124, 125, 125, 139, 140, 146, 148, 155, 157, 160, 162, 164, 165, 166, 167], "ζ = 1/2*": [37, 41, 44, 50, 51, 53, 56, 57, 59, 61, 66, 68, 71, 72, 77, 81, 103, 105, 107, 109, 120, 123, 127, 131, 141, 142, 150, 151, 158, 160, 161, 163, 165, 167, 170, 173], "ζ = 1": [35, 40, 43, 44, 46, 48, 54, 61, 66, 68, 69, 70, 70, 74, 75, 77, 101, 106, 108, 109, 122, 125, 127, 131, 141, 144, 147, 149, 159, 159, 160, 161, 163, 166, 167, 169]}, "(0, 0, ζ)": {"ζ = 0": [0, 0, 0, 39, 39, 40, 41, 53, 55, 56, 67, 69, 71, 72, 76, 79, 99, 100, 104, 108, 122, 124, 125, 128, 140, 140, 146, 148, 155, 157, 160, 162, 164, 165, 166, 167], "ζ = 1/4*": [10, 11, 23, 31, 31, 47, 47, 52, 53, 57, 65, 70, 70, 71, 75, 77, 99, 100, 104, 107, 121, 122, 129, 131, 140, 140, 147, 148, 155, 157, 161, 162, 163, 164, 166, 167], "ζ = 1/2": [20, 20, 21, 21, 43, 43, 51, 51, 52, 52, 67, 67, 70, 70, 76, 76, 100, 100, 106, 106, 121, 121, 131, 131, 140, 140, 148, 148, 156, 156, 161, 161, 164, 164, 167, 167]}}, "density_of_states": {"bin_width_cm-1": 10, "percent_of_modes": [0, 0, 2, 5, 7, 10, 9, 9, 1, 0, 11, 1, 9, 2, 8, 7, 15, 2]}, "mean_frequency_cm-1": 103, "mean_frequency_by_element_cm-1": {"Au": 85, "Sb": 116, "Te": 109}, "debye_temperature_of_the_mean_frequency_K": 198, "widest_gap_cm-1": 11, "branch_groups": [{"branches": 16, "range_cm-1": [0, 88], "kinetic_energy_percent": {"Au": 51, "Sb": 25, "Te": 23}}, {"branches": 4, "range_cm-1": [99, 110], "kinetic_energy_percent": {"Te": 65, "Sb": 31}}, {"branches": 4, "range_cm-1": [118, 133], "kinetic_energy_percent": {"Te": 58, "Sb": 34}}, {"branches": 12, "range_cm-1": [139, 174], "kinetic_energy_percent": {"Sb": 45, "Te": 28, "Au": 27}}], "zero_point_energy_meV_per_atom": 19.2, "vibrational_free_energy_meV_per_atom": {"50 K": 18, "100 K": 10, "200 K": -20, "298 K": -62, "600 K": -235, "1000 K": -524}, "vibrational_entropy_J_per_K_mol_atoms": {"50 K": 8.8, "100 K": 20.6, "200 K": 36.0, "298 K": 45.6, "600 K": 62.9, "1000 K": 75.5}, "isochoric_heat_capacity_J_per_K_mol_atoms": {"50 K": 13.1, "100 K": 20.4, "200 K": 23.6, "298 K": 24.3, "600 K": 24.8, "1000 K": 24.9}, "isochoric_specific_heat_at_298_K_J_per_g_K": 0.164, "mean_on_site_force_constant_N_per_m": {"Au": 110, "Sb": 111, "Te": 102}, "rms_displacement_along_one_axis_at_298_K_Å": {"Au": 0.11, "Sb": 0.106, "Te": 0.102}, "rms_displacement_along_one_axis_at_0_K_Å": {"Au": 0.037, "Sb": 0.039, "Te": 0.039}, "rms_displacement_by_axis_at_298_K_Å": {"Au": {"a": 0.11, "b": 0.119, "c": 0.102}, "Sb": {"a": 0.109, "b": 0.108, "c": 0.103}, "Te": {"a": 0.1, "b": 0.11, "c": 0.095}}}, "measured": ["Measured: highest zone-centre phonon 159 cm⁻¹ (micro-Raman)."], "ground_state": {"method": "r²SCAN+rVV10", "program": "dft", "energy_above_hull_meV_per_atom": 0, "magnetic_order": "none"}, "notes_on_the_results": {"notes": ["The optical frequencies at Γ are without the shift of the longitudinal modes, which takes none above the highest.", "The zone's boundary is listed only where a wave doubles the cell. The softest mode there has 45% of its kinetic energy on Au, 27% on Sb and 27% on Te, and moves the atoms mostly along b."]}, "run_times": {"this_property": ["r²SCAN+rVV10 single point, 82 runs: from 14 s (12 atoms, 192 k-points) to 93 s (24 atoms, 96 k-points) on 16 vCPUs, summing to 78 min.", "r²SCAN DFPT permittivity and Born charges with their ground state (12 atoms, 120 k-points, 300-point k-mesh for the density and further k-points of its own for the field's response): 5.3 min on 16 vCPUs (AMD EPYC).", "phonopy, phonon spectrum and thermal properties from given force constants (12 atoms): 4 s on 4 vCPUs (AMD EPYC).", "phonopy, phonon density of states from given force constants (12 atoms): 3 s on 4 vCPUs (AMD EPYC).", "phonopy, phonon dispersion from given force constants (12 atoms): 1 s on 4 vCPUs (AMD EPYC).", "Together these used 22 vCPU-hours."]}}